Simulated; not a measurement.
{"subject": "A step of wet etching: the Si–O bond of SiF₃–OSi(OSiH₃)₃, attacked in water by HF with H₃O⁺, with 3 further water molecules", "context": "The cluster is a free molecule that stands for one site of SiO₂, with no lattice to hold it. The etchant is met in acidified HF. Clusters and etchants are crossed systematically, so this needn't be a workable etch, and one step's rate isn't a film's etch rate.", "cluster_smiles": "F[Si:1](F)(F)[O:2][Si](O[SiH3])(O[SiH3])O[SiH3]", "etchant_smiles": "[FH:3].[OH3+]", "numbered_atoms": "1 is the centre, 2 leaves it, and 3 or an atom like it attacks. Protons on N, O, S and halogens are free to move, so the names are of the starting forms.", "total_charge": 1, "method": {"search": "A learned potential (OrbMol-v2), with a correction for the solvent that we fitted to DFT, searched at random for the complexes, intermediates and saddles, with protons passing directly or by way of the other molecules. It kept only paths on which the named etchant breaks the named bond, though a water may bind the centre too, and which leave the cluster's other bonds whole. So an attack by another of the molecules, on another bond or on a capping group may be faster. Most of that search ran on a quicker network that we taught to copy the potential, which then refined the lowest. All structures are closed shells, so no path by way of radicals, or of the solid's own electrons and holes, was searched.", "structures_and_vibrations": "B3LYP-D4 in PySCF, in a C-PCM continuum of water with SMD's radii (but at least 2 Å for metals), then converged the lowest candidates, followed each saddle downhill to both its ends by relaxations in short steps, and gave the vibrations, by differences of its forces. Its basis is def2-SVP on H to F, and def2-TZVP on heavier atoms without the main groups' f functions, with diffuse functions on N, chalcogens and halogens. Every structure, vibration and energy here is from DFT or beyond. ", "energies": "Final energies are single points by PySCF, in the def2-TZVPD basis with density fitting, in SMD's continuum of water at 25 °C, with SMD18's radii for Br and I and at least 2 Å for each metal. Elements past Kr have def2's scalar-relativistic core potentials, and there is no other relativity, no spin–orbit coupling and no counterpoise correction. The second continuum is C-PCM, with 1.2 times the van der Waals radii (1.32 Å for H, and at least 2.4 Å for metals) and no surface tensions. The values in a vacuum are on the same structures. There most ions with two or more negative charges don't bind their last electrons, which only the basis holds in. CCSD(T) is a composite estimate of its basis limit in a vacuum, with ωB97M-V's solvation energy added: Hartree–Fock in quadruple zeta, MP2's correlation extrapolated from triple and quadruple zeta (both by PySCF), and Psi4's DLPNO-CCSD(T) less its local MP2 in triple zeta, with its normal cut-offs, but for a tight one on pairs and looser ones on triples. The bases are jun-cc-pV(n+d)Z for H, B to F and Al to Cl, cc-pwCVnZ for the d block, and aug-cc-pwCVnZ less its highest diffuse shell for the heavier p block, with core potentials from Cu on. The d block's outer cores and the heavier p block's d shells are correlated, and other cores are frozen. On 14 small reactions of ours, the local approximation was 0.014 eV (0.6% of their mean size) from canonical CCSD(T) on average, and at most 0.04 eV (3%), and bound every complex a little too weakly.", "charges_and_bond_orders": "Charges, Wiberg's bond orders (both in intrinsic atomic orbitals) and frontier levels are ωB97M-V's in SMD. Atoms are numbered by their lines in that point's own structure, and angles are in degrees.", "free_energies": "A free energy adds to each method's energy the zero-point and thermal terms of a rigid rotor and harmonic oscillator, with Grimme's free-rotor entropy for soft modes, at 1 mol/L. Each state is the lowest arrangement that was found for it, with no symmetry number or entropy of conformers, so values are for one bond. Changes of conformer and of hydrogen bonds, the moves of protons away from an intermediate's centre or within the reactants' and products' complexes, and a metal's uptake of water are all taken to be fast.", "barriers_and_rates": "The barrier is the largest rise in free energy along the path, from the separate reactants, their complex, or any intermediate that is reached before that rise's top. B3LYP-D4, with estimated thermal terms, judges which minima off the path are so reached. But where such a minimum seemed deep enough to raise the barrier, and its way in lay within about 30 kJ/mol of that top, ωB97M-V at 25 °C settles it for all methods. Every method's barrier is along the path that is lowest by ωB97M-V, which needn't be its own lowest. Rates are Eyring's, with no tunnelling or recrossing. The continuum is that of pure water at 25 °C at every temperature, which is a rough stand-in for a hot or concentrated bath, and its own entropy is counted in the energy. Bringing molecules together costs a gas's entropy here, so a barrier from the separate reactants probably grows too fast with temperature, by roughly 15 kJ/mol in 100 K, and these rates give no reliable activation energy."}, "known_errors": "These calculations missed their check against measurements, in every method. On 31 measured rates of molecules in water, ωB97M-V's barriers are 13 kJ/mol (17%) off on average, which is over a hundredfold in rate. It orders 49 of 53 clearly different pairs of molecules' rates rightly, but its differences are about as far off as the measured ones are large. Against 19 etch rates of Si, Ge and their compounds, each taken as one site's barrier, it's 27 kJ/mol (30%) off, and orders only 16 of 21 clear pairs rightly, so it doesn't predict selectivities. Its 22 activation energies are 30 kJ/mol (51%) too low on average. No molecule tested an oxidation, fluoride's attack on Si, or any bond of Si or Ge but Si–O, and nothing tested HfO₂, ZrO₂, a low-k film or any III–V compound but AlN. For Si–O bonds, ωB97M-V's barriers are 13 kJ/mol (19%) too high on average for four methylsiloxanes with H₃O⁺ and OH⁻, but 30 (30%) too low against six etch rates of silica. In our own tests, three new searches in place of the one, with an earlier and less thorough way of following them up, moved 102 barriers by 4 kJ/mol (6%) on average, 13 of them by over 10, and by at most 26. Converging and vibrating the structures again in a triple-zeta basis on every atom moved 21 smaller cases' barriers by 1.2 kJ/mol (1.4%) on average, and by at most 4. The forces leave out the grid's response. Adding it, on a finer grid, moved 34 structures' free energies by 0.3 kJ/mol on average (0.4% of a typical barrier), and by at most 3.", "separate_reactants": {"about": "The zero of every level is the cluster alone at 1 mol/L, and the etchant together with its waters at 1 mol/L, each in the continuum. That leaves out the coming together of HF and H₃O⁺ from a dilute bath, whose free energy is +21 kJ/mol by ωB97M-V at 1 mol/L, from three waters round each.", "cluster": {"centre": "Si2", "centre's_charge": 2.15, "centre's_neighbours": [{"atoms": "Si2–O5", "group": "O(Si), which leaves", "length_ang": 1.575, "bond_order": 0.79, "charge": -1.02, "hydrogen_bonds_accepted": 0}, {"atoms": "Si2–F1", "group": "F", "length_ang": 1.583, "bond_order": 0.67, "charge": -0.56, "hydrogen_bonds_accepted": 0, "angle_from_the_leaving_atom": 112}, {"atoms": "Si2–F3", "group": "F", "length_ang": 1.584, "bond_order": 0.66, "charge": -0.56, "hydrogen_bonds_accepted": 0, "angle_from_the_leaving_atom": 112}, {"atoms": "Si2–F4", "group": "F", "length_ang": 1.583, "bond_order": 0.67, "charge": -0.56, "hydrogen_bonds_accepted": 0, "angle_from_the_leaving_atom": 112}], "highest_filled_eV": -11.067, "lowest_empty_eV": 0.544}, "etchant_with_its_waters": {"molecules": "HF + H₃O⁺ + 3 H₂O", "highest_filled_eV": -12.274, "imaginary_modes_counted_as_real_per_cm": ["30i"]}}, "mechanism": "associative: the centre takes a new group, and the bond breaks afterwards", "lowest_path_found": [{"point": "the reactants' complex", "molecules": "Si₅H₉O₄F₃ + HF + H₃O⁺ + 3 H₂O", "free_energy_at_25_C_kJ_per_mol": {"ωB97M-V": 34.1, "PBE0-D3(BJ)": 33.8, "r²SCAN-D4": 33.0, "LC-ωPBE-D3(BJ)": 37.0, "ωB97M-V in C-PCM": 43.1}, "energy_without_thermal_terms_by_ωB97M-V_kJ_per_mol": -38.9, "centre": "Si2", "centre's_charge": 2.14, "centre's_neighbours": [{"atoms": "Si2–O5", "group": "O(Si), which leaves", "length_ang": 1.582, "bond_order": 0.76, "charge": -1.01, "hydrogen_bonds_accepted": 0}, {"atoms": "Si2–F1", "group": "F", "length_ang": 1.579, "bond_order": 0.67, "charge": -0.56, "hydrogen_bonds_accepted": 0, "angle_from_the_leaving_atom": 113}, {"atoms": "Si2–F3", "group": "F", "length_ang": 1.588, "bond_order": 0.66, "charge": -0.57, "hydrogen_bonds_accepted": 0, "angle_from_the_leaving_atom": 110}, {"atoms": "Si2–F4", "group": "F", "length_ang": 1.581, "bond_order": 0.67, "charge": -0.56, "hydrogen_bonds_accepted": 0, "angle_from_the_leaving_atom": 113}]}, {"point": "saddle 1", "what": "Between the two ends of its descents, Si2–F13 forms and H27 moves from F13 to O16.", "unstable_mode_per_cm": "105i", "that_mode_mostly_changes": ["Si2–F13", "F13–H27"], "free_energy_at_25_C_kJ_per_mol": {"ωB97M-V": 46.9, "PBE0-D3(BJ)": 47.7, "r²SCAN-D4": 43.4, "LC-ωPBE-D3(BJ)": 49.9, "ωB97M-V in C-PCM": 57.8}, "energy_without_thermal_terms_by_ωB97M-V_kJ_per_mol": -28.9, "centre": "Si2", "centre's_charge": 2.11, "centre's_neighbours": [{"atoms": "Si2–O5", "group": "O(Si), which leaves", "length_ang": 1.596, "bond_order": 0.74, "charge": -1.0, "hydrogen_bonds_accepted": 0}, {"atoms": "Si2–F1", "group": "F", "length_ang": 1.587, "bond_order": 0.66, "charge": -0.56, "hydrogen_bonds_accepted": 0, "angle_from_the_leaving_atom": 117}, {"atoms": "Si2–F3", "group": "F", "length_ang": 1.586, "bond_order": 0.66, "charge": -0.56, "hydrogen_bonds_accepted": 0, "angle_from_the_leaving_atom": 117}, {"atoms": "Si2–F4", "group": "F", "length_ang": 1.611, "bond_order": 0.62, "charge": -0.59, "hydrogen_bonds_accepted": 0, "angle_from_the_leaving_atom": 103}, {"atoms": "Si2–F13", "group": "F", "length_ang": 2.365, "bond_order": 0.16, "charge": -0.6, "hydrogen_bonds_accepted": 2, "angle_from_the_leaving_atom": 80}], "other_changing_bonds": [{"atoms": "F13–H27", "length_ang": 1.277, "bond_order": 0.3}, {"atoms": "O16–H27", "length_ang": 1.103, "bond_order": 0.53}], "other_imaginary_modes_counted_as_real_per_cm": ["7i"]}, {"point": "intermediate 1", "what": "an adduct", "molecules": "Si₅H₉O₄F₄⁻ + 2 H₃O⁺ + 2 H₂O", "free_energy_at_25_C_kJ_per_mol": {"ωB97M-V": 25.8, "PBE0-D3(BJ)": 32.3, "r²SCAN-D4": 28.9, "LC-ωPBE-D3(BJ)": 32.5, "ωB97M-V in C-PCM": 57.1}, "energy_without_thermal_terms_by_ωB97M-V_kJ_per_mol": -69.5, "centre": "Si2", "centre's_charge": 2.05, "centre's_neighbours": [{"atoms": "Si2–O5", "group": "O(Si), which leaves", "length_ang": 1.65, "bond_order": 0.67, "charge": -1.01, "hydrogen_bonds_accepted": 0}, {"atoms": "Si2–F1", "group": "F", "length_ang": 1.684, "bond_order": 0.53, "charge": -0.62, "hydrogen_bonds_accepted": 0, "angle_from_the_leaving_atom": 93}, {"atoms": "Si2–F3", "group": "F", "length_ang": 1.649, "bond_order": 0.57, "charge": -0.58, "hydrogen_bonds_accepted": 1, "angle_from_the_leaving_atom": 118}, {"atoms": "Si2–F4", "group": "F", "length_ang": 1.627, "bond_order": 0.62, "charge": -0.59, "hydrogen_bonds_accepted": 0, "angle_from_the_leaving_atom": 122}, {"atoms": "Si2–F13", "group": "F", "length_ang": 1.707, "bond_order": 0.5, "charge": -0.61, "hydrogen_bonds_accepted": 1, "angle_from_the_leaving_atom": 90}]}, {"point": "saddle 2", "what": "Between the two ends of its descents, Si2–O14 forms.", "unstable_mode_per_cm": "54i", "that_mode_mostly_changes": ["Si2–O14"], "free_energy_at_25_C_kJ_per_mol": {"ωB97M-V": 39.3, "PBE0-D3(BJ)": 50.4, "r²SCAN-D4": 41.7, "LC-ωPBE-D3(BJ)": 45.1, "ωB97M-V in C-PCM": 62.4}, "energy_without_thermal_terms_by_ωB97M-V_kJ_per_mol": -45.4, "centre": "Si2", "centre's_charge": 2.04, "centre's_neighbours": [{"atoms": "Si2–O5", "group": "O(Si), which leaves", "length_ang": 1.718, "bond_order": 0.58, "charge": -0.97, "hydrogen_bonds_accepted": 1}, {"atoms": "Si2–F1", "group": "F", "length_ang": 1.672, "bond_order": 0.54, "charge": -0.63, "hydrogen_bonds_accepted": 0, "angle_from_the_leaving_atom": 87}, {"atoms": "Si2–F3", "group": "F", "length_ang": 1.624, "bond_order": 0.6, "charge": -0.6, "hydrogen_bonds_accepted": 0, "angle_from_the_leaving_atom": 106}, {"atoms": "Si2–F4", "group": "F", "length_ang": 1.645, "bond_order": 0.59, "charge": -0.6, "hydrogen_bonds_accepted": 0, "angle_from_the_leaving_atom": 148}, {"atoms": "Si2–F13", "group": "F", "length_ang": 1.679, "bond_order": 0.53, "charge": -0.61, "hydrogen_bonds_accepted": 0, "angle_from_the_leaving_atom": 89}, {"atoms": "Si2–O14", "group": "OH₂", "length_ang": 2.869, "bond_order": 0.06, "charge": -0.66, "hydrogen_bonds_accepted": 1, "angle_from_the_leaving_atom": 73}]}, {"point": "intermediate 2", "what": "an adduct", "molecules": "Si₅H₁₁O₅F₄⁻ + 2 H₃O⁺ + H₂O", "free_energy_at_25_C_kJ_per_mol": {"ωB97M-V": 29.2, "PBE0-D3(BJ)": 44.1, "r²SCAN-D4": 34.5, "LC-ωPBE-D3(BJ)": 34.8, "ωB97M-V in C-PCM": 54.5}, "energy_without_thermal_terms_by_ωB97M-V_kJ_per_mol": -64.5, "centre": "Si2", "centre's_charge": 1.99, "centre's_neighbours": [{"atoms": "Si2–O5", "group": "O(Si), which leaves", "length_ang": 1.77, "bond_order": 0.51, "charge": -0.97, "hydrogen_bonds_accepted": 1}, {"atoms": "Si2–F1", "group": "F", "length_ang": 1.674, "bond_order": 0.53, "charge": -0.62, "hydrogen_bonds_accepted": 0, "angle_from_the_leaving_atom": 90}, {"atoms": "Si2–F3", "group": "F", "length_ang": 1.678, "bond_order": 0.53, "charge": -0.64, "hydrogen_bonds_accepted": 0, "angle_from_the_leaving_atom": 88}, {"atoms": "Si2–F4", "group": "F", "length_ang": 1.671, "bond_order": 0.55, "charge": -0.63, "hydrogen_bonds_accepted": 0, "angle_from_the_leaving_atom": 174}, {"atoms": "Si2–F13", "group": "F", "length_ang": 1.705, "bond_order": 0.5, "charge": -0.58, "hydrogen_bonds_accepted": 1, "angle_from_the_leaving_atom": 93}, {"atoms": "Si2–O15", "group": "OH₂", "length_ang": 1.946, "bond_order": 0.35, "charge": -0.66, "hydrogen_bonds_accepted": 0, "angle_from_the_leaving_atom": 86}]}, {"point": "saddle 3", "what": "Between the two ends of its descents, H30 moves from O17 to O5.", "unstable_mode_per_cm": "434i", "that_mode_mostly_changes": ["O17–H30", "O5–H30"], "free_energy_at_25_C_kJ_per_mol": {"ωB97M-V": 19.7, "PBE0-D3(BJ)": 34.9, "r²SCAN-D4": 23.7, "LC-ωPBE-D3(BJ)": 23.3, "ωB97M-V in C-PCM": 48.9}, "energy_without_thermal_terms_by_ωB97M-V_kJ_per_mol": -67.8, "note": "By ωB97M-V, with the thermal terms, it lies under a neighbouring minimum, and so is no barrier from that side.", "centre": "Si2", "centre's_charge": 2.0, "centre's_neighbours": [{"atoms": "Si2–O5", "group": "OH(Si), which leaves", "length_ang": 1.816, "bond_order": 0.46, "charge": -0.9, "hydrogen_bonds_accepted": 0}, {"atoms": "Si2–F1", "group": "F", "length_ang": 1.659, "bond_order": 0.54, "charge": -0.63, "hydrogen_bonds_accepted": 0, "angle_from_the_leaving_atom": 88}, {"atoms": "Si2–F3", "group": "F", "length_ang": 1.697, "bond_order": 0.5, "charge": -0.57, "hydrogen_bonds_accepted": 1, "angle_from_the_leaving_atom": 91}, {"atoms": "Si2–F4", "group": "F", "length_ang": 1.665, "bond_order": 0.56, "charge": -0.63, "hydrogen_bonds_accepted": 0, "angle_from_the_leaving_atom": 177}, {"atoms": "Si2–F13", "group": "F", "length_ang": 1.674, "bond_order": 0.52, "charge": -0.6, "hydrogen_bonds_accepted": 0, "angle_from_the_leaving_atom": 87}, {"atoms": "Si2–O15", "group": "OH₂", "length_ang": 1.926, "bond_order": 0.37, "charge": -0.66, "hydrogen_bonds_accepted": 0, "angle_from_the_leaving_atom": 88}], "other_changing_bonds": [{"atoms": "O5–H30", "length_ang": 1.179, "bond_order": 0.43}, {"atoms": "O17–H30", "length_ang": 1.24, "bond_order": 0.39}]}, {"point": "intermediate 3", "what": "an adduct", "molecules": "Si₅H₁₂O₅F₄ + H₃O⁺ + 2 H₂O", "free_energy_at_25_C_kJ_per_mol": {"ωB97M-V": 17.5, "PBE0-D3(BJ)": 34.9, "r²SCAN-D4": 26.7, "LC-ωPBE-D3(BJ)": 22.6, "ωB97M-V in C-PCM": 45.9}, "energy_without_thermal_terms_by_ωB97M-V_kJ_per_mol": -76.3, "centre": "Si2", "centre's_charge": 2.01, "centre's_neighbours": [{"atoms": "Si2–O5", "group": "OH(Si), which leaves", "length_ang": 1.898, "bond_order": 0.38, "charge": -0.83, "hydrogen_bonds_accepted": 0}, {"atoms": "Si2–F1", "group": "F", "length_ang": 1.657, "bond_order": 0.56, "charge": -0.62, "hydrogen_bonds_accepted": 0, "angle_from_the_leaving_atom": 174}, {"atoms": "Si2–F3", "group": "F", "length_ang": 1.663, "bond_order": 0.54, "charge": -0.63, "hydrogen_bonds_accepted": 0, "angle_from_the_leaving_atom": 86}, {"atoms": "Si2–F4", "group": "F", "length_ang": 1.678, "bond_order": 0.52, "charge": -0.61, "hydrogen_bonds_accepted": 0, "angle_from_the_leaving_atom": 85}, {"atoms": "Si2–F13", "group": "F", "length_ang": 1.659, "bond_order": 0.56, "charge": -0.62, "hydrogen_bonds_accepted": 0, "angle_from_the_leaving_atom": 90}, {"atoms": "Si2–O16", "group": "OH₂", "length_ang": 1.9, "bond_order": 0.39, "charge": -0.68, "hydrogen_bonds_accepted": 0, "angle_from_the_leaving_atom": 87}]}, {"point": "saddle 4", "what": "Between the two ends of its descents, Si2–O5 breaks.", "unstable_mode_per_cm": "35i", "that_mode_mostly_changes": ["Si2–O5"], "free_energy_at_25_C_kJ_per_mol": {"ωB97M-V": 43.4, "PBE0-D3(BJ)": 59.6, "r²SCAN-D4": 49.9, "LC-ωPBE-D3(BJ)": 52.1, "ωB97M-V in C-PCM": 67.0}, "energy_without_thermal_terms_by_ωB97M-V_kJ_per_mol": -42.7, "centre": "Si2", "centre's_charge": 2.04, "centre's_neighbours": [{"atoms": "Si2–O5", "group": "OH(Si), which leaves", "length_ang": 2.34, "bond_order": 0.18, "charge": -0.85, "hydrogen_bonds_accepted": 1}, {"atoms": "Si2–F1", "group": "F", "length_ang": 1.626, "bond_order": 0.59, "charge": -0.6, "hydrogen_bonds_accepted": 0, "angle_from_the_leaving_atom": 176}, {"atoms": "Si2–F3", "group": "F", "length_ang": 1.645, "bond_order": 0.57, "charge": -0.61, "hydrogen_bonds_accepted": 0, "angle_from_the_leaving_atom": 81}, {"atoms": "Si2–F4", "group": "F", "length_ang": 1.651, "bond_order": 0.55, "charge": -0.6, "hydrogen_bonds_accepted": 0, "angle_from_the_leaving_atom": 82}, {"atoms": "Si2–F13", "group": "F", "length_ang": 1.643, "bond_order": 0.58, "charge": -0.61, "hydrogen_bonds_accepted": 0, "angle_from_the_leaving_atom": 84}, {"atoms": "Si2–O16", "group": "OH₂", "length_ang": 1.84, "bond_order": 0.44, "charge": -0.67, "hydrogen_bonds_accepted": 0, "angle_from_the_leaving_atom": 81}]}, {"point": "the products' complex", "molecules": "Si₄H₁₀O₄ + SiH₂OF₄ + H₃O⁺ + 2 H₂O", "free_energy_at_25_C_kJ_per_mol": {"ωB97M-V": 32.7, "PBE0-D3(BJ)": 39.9, "r²SCAN-D4": 35.1, "LC-ωPBE-D3(BJ)": 35.2, "ωB97M-V in C-PCM": 55.7}, "energy_without_thermal_terms_by_ωB97M-V_kJ_per_mol": -51.2, "centre": "Si2", "centre's_charge": 2.08, "centre's_neighbours": [{"atoms": "Si2–O5", "group": "OH(Si), which leaves", "length_ang": 4.603, "bond_order": 0, "charge": -0.86, "hydrogen_bonds_accepted": 1}, {"atoms": "Si2–F1", "group": "F", "length_ang": 1.621, "bond_order": 0.62, "charge": -0.59, "hydrogen_bonds_accepted": 0}, {"atoms": "Si2–F3", "group": "F", "length_ang": 1.663, "bond_order": 0.55, "charge": -0.62, "hydrogen_bonds_accepted": 0}, {"atoms": "Si2–F4", "group": "F", "length_ang": 1.664, "bond_order": 0.55, "charge": -0.63, "hydrogen_bonds_accepted": 0}, {"atoms": "Si2–F13", "group": "F", "length_ang": 1.623, "bond_order": 0.62, "charge": -0.59, "hydrogen_bonds_accepted": 0}, {"atoms": "Si2–O16", "group": "OH₂", "length_ang": 1.732, "bond_order": 0.54, "charge": -0.7, "hydrogen_bonds_accepted": 0}]}], "barrier": {"at_25_C_kJ_per_mol": {"ωB97M-V": 46.9, "PBE0-D3(BJ)": 59.6, "r²SCAN-D4": 49.9, "LC-ωPBE-D3(BJ)": 52.1, "ωB97M-V in C-PCM": 67.0}, "range_over_the_methods_kJ_per_mol": 20.1, "that_range_as_percent_of_ωB97M-V's_barrier": 43, "by_ωB97M-V_it_runs": "from the separate reactants to saddle 1", "its_parts_by_ωB97M-V_kJ_per_mol": {"energy_in_a_vacuum": -26.7, "the_continuum": -2.2, "zero_point_energy": 14.4, "thermal_enthalpy": -2.6, "minus_T_times_entropy": 64.0}, "the_same_rise_by_the_structures'_B3LYP-D4_kJ_per_mol": 35.1}, "rates": [{"celsius": 25, "barrier_by_ωB97M-V_kJ_per_mol": 46.9, "log10_of_the_rate_per_second_with_1_mol_per_L_of_etchant_with_its_parts_together": {"ωB97M-V": 4.6, "PBE0-D3(BJ)": 2.3, "r²SCAN-D4": 4.1, "LC-ωPBE-D3(BJ)": 3.7, "ωB97M-V in C-PCM": 1.1}}, {"celsius": 80, "barrier_by_ωB97M-V_kJ_per_mol": 58.7, "log10_of_the_rate_per_second_with_1_mol_per_L_of_etchant_with_its_parts_together": {"ωB97M-V": 4.2, "PBE0-D3(BJ)": 2.3, "r²SCAN-D4": 3.7, "LC-ωPBE-D3(BJ)": 3.4, "ωB97M-V in C-PCM": 1.2}}], "another_path": {"mechanism": "associative: the centre takes a new group, and the bond breaks afterwards", "points": ["the reactants' complex", "saddle 1", "intermediate 1", {"point": "saddle 5", "what": "Between the two ends of its descents, H28 moves from O17 to O5.", "unstable_mode_per_cm": "585i", "that_mode_mostly_changes": ["O17–H28", "O5–H28"], "free_energy_at_25_C_kJ_per_mol": {"ωB97M-V": 30.2, "PBE0-D3(BJ)": 33.4, "r²SCAN-D4": 27.2, "LC-ωPBE-D3(BJ)": 28.9, "ωB97M-V in C-PCM": 52.4}, "energy_without_thermal_terms_by_ωB97M-V_kJ_per_mol": -37.1, "centre": "Si2", "centre's_charge": 2.08, "centre's_neighbours": [{"atoms": "Si2–O5", "group": "OH(Si), which leaves", "length_ang": 1.808, "bond_order": 0.48, "charge": -0.91, "hydrogen_bonds_accepted": 0}, {"atoms": "Si2–F1", "group": "F", "length_ang": 1.617, "bond_order": 0.62, "charge": -0.59, "hydrogen_bonds_accepted": 0, "angle_from_the_leaving_atom": 88}, {"atoms": "Si2–F3", "group": "F", "length_ang": 1.628, "bond_order": 0.59, "charge": -0.57, "hydrogen_bonds_accepted": 0, "angle_from_the_leaving_atom": 88}, {"atoms": "Si2–F4", "group": "F", "length_ang": 1.63, "bond_order": 0.59, "charge": -0.57, "hydrogen_bonds_accepted": 1, "angle_from_the_leaving_atom": 90}, {"atoms": "Si2–F13", "group": "F", "length_ang": 1.655, "bond_order": 0.58, "charge": -0.62, "hydrogen_bonds_accepted": 0, "angle_from_the_leaving_atom": 178}], "other_changing_bonds": [{"atoms": "O5–H28", "length_ang": 1.195, "bond_order": 0.42}, {"atoms": "O17–H28", "length_ang": 1.225, "bond_order": 0.4}], "other_imaginary_modes_counted_as_real_per_cm": ["14i"]}, {"point": "intermediate 4", "what": "an adduct", "molecules": "Si₅H₁₀O₄F₄ + H₃O⁺ + 3 H₂O", "free_energy_at_25_C_kJ_per_mol": {"ωB97M-V": 29.7, "PBE0-D3(BJ)": 38.8, "r²SCAN-D4": 34.5, "LC-ωPBE-D3(BJ)": 34.4, "ωB97M-V in C-PCM": 41.7}, "energy_without_thermal_terms_by_ωB97M-V_kJ_per_mol": -46.9, "centre": "Si2", "centre's_charge": 2.1, "centre's_neighbours": [{"atoms": "Si2–O5", "group": "OH(Si), which leaves", "length_ang": 1.873, "bond_order": 0.41, "charge": -0.84, "hydrogen_bonds_accepted": 0}, {"atoms": "Si2–F1", "group": "F", "length_ang": 1.641, "bond_order": 0.59, "charge": -0.61, "hydrogen_bonds_accepted": 0, "angle_from_the_leaving_atom": 178}, {"atoms": "Si2–F3", "group": "F", "length_ang": 1.619, "bond_order": 0.6, "charge": -0.56, "hydrogen_bonds_accepted": 0, "angle_from_the_leaving_atom": 85}, {"atoms": "Si2–F4", "group": "F", "length_ang": 1.607, "bond_order": 0.63, "charge": -0.58, "hydrogen_bonds_accepted": 0, "angle_from_the_leaving_atom": 88}, {"atoms": "Si2–F13", "group": "F", "length_ang": 1.618, "bond_order": 0.61, "charge": -0.57, "hydrogen_bonds_accepted": 1, "angle_from_the_leaving_atom": 87}]}, {"point": "saddle 6", "what": "Between the two ends of its descents, Si2–O5 breaks.", "unstable_mode_per_cm": "55i", "that_mode_mostly_changes": ["Si2–O5"], "free_energy_at_25_C_kJ_per_mol": {"ωB97M-V": 42.9, "PBE0-D3(BJ)": 52.4, "r²SCAN-D4": 46.5, "LC-ωPBE-D3(BJ)": 51.1, "ωB97M-V in C-PCM": 54.9}, "energy_without_thermal_terms_by_ωB97M-V_kJ_per_mol": -31.0, "centre": "Si2", "centre's_charge": 2.13, "centre's_neighbours": [{"atoms": "Si2–O5", "group": "OH(Si), which leaves", "length_ang": 2.261, "bond_order": 0.22, "charge": -0.85, "hydrogen_bonds_accepted": 1}, {"atoms": "Si2–F1", "group": "F", "length_ang": 1.59, "bond_order": 0.64, "charge": -0.55, "hydrogen_bonds_accepted": 0, "angle_from_the_leaving_atom": 81}, {"atoms": "Si2–F3", "group": "F", "length_ang": 1.585, "bond_order": 0.66, "charge": -0.56, "hydrogen_bonds_accepted": 0, "angle_from_the_leaving_atom": 80}, {"atoms": "Si2–F4", "group": "F", "length_ang": 1.607, "bond_order": 0.63, "charge": -0.58, "hydrogen_bonds_accepted": 0, "angle_from_the_leaving_atom": 179}, {"atoms": "Si2–F13", "group": "F", "length_ang": 1.585, "bond_order": 0.66, "charge": -0.56, "hydrogen_bonds_accepted": 0, "angle_from_the_leaving_atom": 80}]}, "the products' complex"], "barrier_at_25_C_kJ_per_mol": {"ωB97M-V": 46.9, "PBE0-D3(BJ)": 52.4, "r²SCAN-D4": 46.5, "LC-ωPBE-D3(BJ)": 51.1, "ωB97M-V in C-PCM": 57.8}}, "net_reaction": {"about": "That bond's reaction with the neutral reagent, between separate molecules in the continuum with no explicit water, each at 1 mol/L but for water, which is pure. Against eight measured equilibria, ωB97M-V's net reactions are 28 kJ/mol (109%) too favourable for the four in which HF replaces a borate's OH, and 6 (47%) off on average for the rest. Against the NBS tables (Wagman et al., J. Phys. Chem. Ref. Data 11, Suppl. 2, 1982), ωB97M-V in SMD hydrates a lone HF 14 kJ/mol (43%) too weakly, and a water 4 kJ/mol (16%) too strongly, which by itself makes the side with HF too high.", "smiles": "F + F[Si](F)(F)O[Si](O[SiH3])(O[SiH3])O[SiH3] >> F[Si](F)(F)F + O[Si](O[SiH3])(O[SiH3])O[SiH3]", "free_energy_at_25_C_kJ_per_mol": {"ωB97M-V": -16.5, "PBE0-D3(BJ)": -14.3, "r²SCAN-D4": -19.6, "LC-ωPBE-D3(BJ)": -10.8, "CCSD(T)": -17.5, "ωB97M-V in C-PCM": -13.8}, "energy_without_thermal_terms_by_ωB97M-V_kJ_per_mol": -4.5}, "other_saddles_or_held_points": {"about": "These are the structures' own B3LYP-D4 energies, with no thermal terms, above the reactants' complex. None is on the paths above.", "list": [{"between": ["the products' complex", "intermediate 1"], "is_a_saddle": true, "energy_kJ_per_mol": 27.3, "changing_bonds_ang": ["Si–O 2.47", "O–H 1.02", "O–H 1.54"]}]}, "starts_in_the_search": 8955, "series": ["SiF₃ bound to another Si through O, in which what changes is the group that leaves", "SiF₃–OSi(OSiH₃)₃ with each etchant"], "structures_ang": {"the separate cluster": ["F -1.234 0.571 3.240", "Si 0.135 0.261 2.510", "F 1.061 1.532 2.694", "F 0.820 -0.930 3.297", "O -0.087 -0.101 0.993", "Si -0.043 -0.088 -0.649", "O -0.627 1.321 -1.163", "Si -1.271 2.797 -0.791", "O 1.485 -0.266 -1.119", "Si 3.072 -0.450 -0.695", "O -0.945 -1.302 -1.184", "Si -1.932 -2.596 -0.898", "H -2.650 2.862 -1.323", "H -0.432 3.845 -1.413", "H -1.283 2.957 0.684", "H 3.536 -1.778 -1.153", "H 3.189 -0.346 0.780", "H 3.858 0.620 -1.348", "H -3.249 -2.328 -1.519", "H -2.084 -2.783 0.564", "H -1.317 -3.797 -1.507"], "the reactants' complex": ["F 0.342 -3.171 -2.002", "Si 0.034 -1.711 -2.518", "F 1.126 -1.399 -3.627", "F -1.356 -1.721 -3.273", "O 0.104 -0.626 -1.369", "Si 0.338 0.855 -0.740", "O -1.117 1.509 -0.432", "Si -1.909 2.945 -0.777", "O 1.125 1.790 -1.776", "Si 2.495 2.372 -2.500", "O 1.165 0.629 0.636", "Si 1.551 1.466 2.030", "F -2.039 -2.524 -0.521", "O 1.936 -2.160 0.705", "O -2.726 -0.583 0.645", "O -1.464 -1.305 2.972", "O -0.345 -3.037 1.359", "H -1.105 4.072 -0.255", "H -3.218 2.866 -0.096", "H -2.079 3.064 -2.241", "H 3.584 2.429 -1.499", "H 2.866 1.469 -3.612", "H 2.189 3.725 -3.013", "H 2.909 1.042 2.428", "H 1.503 2.916 1.743", "H 0.566 1.112 3.077", "H -2.377 -1.616 -0.031", "H 2.614 -2.337 1.376", "H 0.602 -2.693 1.094", "H 1.834 -1.188 0.681", "H -2.260 0.201 0.285", "H -2.346 -0.727 1.548", "H -1.999 -1.667 3.698", "H -0.873 -0.652 3.383", "H -0.718 -2.404 2.056", "H -0.951 -2.940 0.565"], "saddle 1": ["F 0.621 -3.030 2.261", "Si -0.678 -2.407 1.595", "F -1.900 -2.228 2.588", "F -1.185 -3.664 0.723", "O -0.467 -1.260 0.505", "Si -0.017 -0.637 -0.918", "O -0.124 -1.695 -2.116", "Si -0.357 -3.209 -2.748", "O 1.515 -0.116 -0.735", "Si 2.803 0.255 -1.742", "O -0.987 0.635 -1.239", "Si -1.975 1.052 -2.533", "F 0.054 -0.649 2.996", "O 1.286 3.056 1.678", "O -1.140 2.417 0.869", "O 1.873 0.492 1.972", "O -1.878 1.104 2.826", "H -0.033 -3.137 -4.189", "H -1.770 -3.600 -2.553", "H 0.541 -4.164 -2.062", "H 3.795 0.954 -0.899", "H 2.317 1.128 -2.833", "H 3.358 -1.001 -2.289", "H -2.994 -0.003 -2.718", "H -1.140 1.188 -3.746", "H -2.598 2.339 -2.166", "H 1.036 -0.027 2.468", "H 1.284 3.624 2.468", "H 1.877 3.493 1.041", "H -1.067 1.816 0.085", "H -0.210 2.720 1.111", "H -1.501 1.833 1.703", "H 1.874 0.207 1.027", "H 1.684 1.479 1.945", "H -2.714 0.635 2.674", "H -1.185 0.400 2.950"], "intermediate 1": ["F 2.326 -0.825 -1.578", "Si 1.529 0.599 -1.989", "F 0.665 -0.227 -3.124", "F 2.954 1.285 -2.370", "O 0.861 0.762 -0.489", "Si 0.724 -0.104 0.864", "O 0.030 -1.551 0.555", "Si 0.487 -3.148 0.748", "O -0.294 0.742 1.832", "Si -0.262 1.182 3.449", "O 2.120 -0.329 1.636", "Si 3.774 -0.318 1.551", "F 0.751 2.029 -2.505", "O -2.563 -1.120 -0.519", "O -2.505 1.346 0.338", "O -2.090 -0.175 -2.860", "O -1.863 2.248 -1.989", "H 1.781 -3.380 0.072", "H 0.604 -3.448 2.192", "H -0.584 -3.957 0.131", "H -1.558 1.837 3.719", "H -0.096 -0.032 4.278", "H 0.861 2.118 3.675", "H 4.210 0.733 0.605", "H 4.244 -1.646 1.098", "H 4.282 -0.031 2.910", "H -0.897 2.368 -2.148", "H -3.243 -1.794 -0.357", "H -2.321 3.014 -2.372", "H -1.726 -1.446 -0.119", "H -1.706 1.285 0.930", "H -2.711 0.389 0.071", "H -1.157 -0.379 -3.102", "H -2.296 -0.660 -1.980", "H -2.229 1.814 -0.530", "H -2.099 0.820 -2.623"], "saddle 2": ["F 2.181 -1.706 1.842", "Si 2.579 -0.638 0.619", "F 3.463 -1.678 -0.260", "F 3.639 0.081 1.650", "O 0.960 -0.792 0.066", "Si 0.089 0.034 -1.048", "O -1.348 -0.707 -1.135", "Si -2.260 -1.734 -2.058", "O -0.146 1.554 -0.500", "Si -0.925 2.942 -0.996", "O 0.767 0.037 -2.509", "Si 2.018 0.561 -3.456", "F 2.759 0.676 -0.411", "O 1.025 1.330 2.015", "O -2.337 -0.986 1.936", "O -0.800 0.475 3.466", "O -0.423 -2.572 1.285", "H -2.721 -1.028 -3.275", "H -1.451 -2.916 -2.437", "H -3.419 -2.147 -1.237", "H -2.387 2.716 -0.968", "H -0.488 3.279 -2.370", "H -0.542 4.005 -0.045", "H 3.194 -0.315 -3.266", "H 2.355 1.963 -3.124", "H 1.554 0.476 -4.859", "H -1.241 -2.043 1.602", "H -1.291 1.218 3.860", "H 0.625 1.659 1.181", "H 1.533 2.068 2.388", "H -2.596 -0.550 1.104", "H -3.157 -1.326 2.334", "H -0.016 0.868 2.858", "H -1.444 -0.048 2.883", "H 0.075 -2.863 2.072", "H 0.175 -1.893 0.791"], "intermediate 2": ["F -2.004 -1.601 -0.523", "Si -0.568 -2.057 -1.252", "F 0.914 -2.575 -1.845", "F -1.347 -3.309 -2.038", "O 0.305 -0.864 -0.281", "Si -0.155 0.099 0.947", "O -0.866 -0.656 2.170", "Si -1.453 -1.924 3.043", "O 1.182 0.847 1.460", "Si 2.010 2.259 1.666", "O -1.196 1.245 0.370", "Si -2.637 1.881 0.943", "F -0.787 -0.977 -2.554", "O -0.570 1.557 -2.211", "O -0.320 -3.273 0.247", "O 1.982 1.987 -2.359", "O 2.556 -0.302 -1.262", "H -2.582 -2.560 2.331", "H -1.926 -1.375 4.334", "H -0.375 -2.909 3.288", "H 1.470 2.984 2.839", "H 3.433 1.919 1.886", "H 1.870 3.099 0.452", "H -3.640 0.801 1.064", "H -3.063 2.887 -0.052", "H -2.396 2.508 2.261", "H -0.824 1.603 -1.242", "H -0.666 0.587 -2.456", "H 2.763 -0.977 -1.935", "H 1.635 -0.565 -0.835", "H 0.602 -3.475 0.485", "H -0.782 -4.127 0.172", "H 2.288 2.744 -1.829", "H 0.421 1.789 -2.286", "H 2.307 2.144 -3.263", "H 2.419 0.587 -1.736"], "saddle 3": ["F 0.715 -2.490 -1.650", "Si -0.633 -2.064 -0.782", "F -1.162 -0.939 -1.938", "F -1.540 -3.288 -1.453", "O 0.362 -0.784 0.036", "Si -0.150 0.359 1.130", "O -0.441 -0.317 2.560", "Si -1.382 -1.232 3.559", "O 1.092 1.384 1.278", "Si 1.660 2.863 0.806", "O -1.424 1.165 0.560", "Si -3.044 1.283 0.269", "F -1.852 -1.698 0.307", "O 2.399 1.140 -2.677", "O 0.008 -3.296 0.552", "O -0.136 1.290 -2.686", "O 2.678 -0.622 -0.643", "H -0.925 -0.982 4.945", "H -1.216 -2.666 3.229", "H -2.802 -0.841 3.415", "H 3.126 2.753 0.636", "H 1.026 3.252 -0.476", "H 1.343 3.864 1.851", "H -3.803 0.486 1.257", "H -3.342 0.818 -1.103", "H -3.406 2.713 0.396", "H 2.803 2.011 -2.519", "H 2.751 0.839 -3.532", "H 2.697 0.038 -1.385", "H 1.494 -0.718 -0.282", "H 0.558 -4.029 0.223", "H -0.654 -3.681 1.154", "H -0.526 0.420 -2.363", "H 0.903 1.230 -2.682", "H -0.401 1.994 -2.064", "H 3.225 -0.255 0.072"], "intermediate 3": ["F -1.106 -3.277 -2.114", "Si -0.809 -1.733 -1.592", "F -2.410 -1.337 -1.382", "F 0.850 -1.973 -1.518", "O -0.433 -0.038 -0.828", "Si 1.043 0.630 -0.372", "O 0.658 2.077 0.216", "Si 0.414 3.045 1.536", "O 1.994 0.792 -1.651", "Si 2.850 0.191 -2.932", "O 1.688 -0.291 0.777", "Si 2.689 -1.532 1.216", "F -0.743 -1.069 -3.111", "O -2.447 1.624 -0.762", "O -2.845 1.126 1.724", "O -0.891 -2.400 0.185", "O -1.247 -0.792 2.285", "H 0.249 2.201 2.742", "H -0.809 3.842 1.295", "H 1.583 3.939 1.694", "H 3.795 1.250 -3.351", "H 1.929 -0.128 -4.043", "H 3.599 -1.016 -2.519", "H 1.887 -2.766 1.378", "H 3.730 -1.729 0.184", "H 3.309 -1.165 2.509", "H -3.761 0.836 1.894", "H -2.221 2.553 -0.944", "H -1.218 0.598 -0.846", "H -3.176 1.398 -1.366", "H -2.208 0.349 1.957", "H -2.752 1.345 0.727", "H -0.189 -3.024 0.435", "H -1.022 -1.778 0.957", "H -0.394 -0.433 2.589", "H -1.587 -1.314 3.032"], "saddle 4": ["F -2.159 -3.519 -0.492", "Si -1.668 -1.969 -0.454", "F -2.644 -1.440 0.760", "F -0.410 -2.086 -1.516", "O -0.870 0.224 -0.280", "Si 0.676 0.584 -0.778", "O 1.049 2.081 -0.336", "Si 1.398 3.345 0.665", "O 0.819 0.480 -2.372", "Si 0.858 -0.411 -3.766", "O 1.603 -0.507 0.007", "Si 3.209 -0.792 0.381", "F -2.649 -1.328 -1.606", "O -2.659 1.770 -1.256", "O -1.404 0.786 2.282", "O -0.382 -2.238 0.835", "O -0.904 -1.473 3.330", "H 0.968 4.594 0.000", "H 2.856 3.371 0.919", "H 0.665 3.169 1.943", "H -0.520 -0.743 -4.187", "H 1.657 -1.639 -3.562", "H 1.502 0.440 -4.793", "H 3.229 -2.016 1.208", "H 3.970 -0.985 -0.873", "H 3.737 0.368 1.133", "H -1.193 -0.082 2.803", "H -2.790 1.642 -2.210", "H -1.599 0.825 -0.689", "H -2.410 2.704 -1.159", "H -0.825 1.501 2.608", "H -1.186 0.614 1.313", "H -0.601 -2.024 1.789", "H 0.489 -1.823 0.631", "H -1.658 -1.891 3.781", "H -0.152 -1.531 3.944"], "the products' complex": ["F -0.826 -4.448 -0.881", "Si -0.282 -2.933 -0.698", "F -1.193 -2.371 -1.970", "F 0.572 -3.325 0.676", "O -0.839 1.511 0.367", "Si 0.586 1.182 -0.404", "O 1.430 2.555 -0.427", "Si 2.505 3.608 -1.101", "O 0.277 0.629 -1.881", "Si -0.386 0.569 -3.386", "O 1.372 0.056 0.440", "Si 2.658 -0.541 1.275", "F 1.093 -2.595 -1.491", "O -2.898 -0.081 -0.416", "O -0.966 1.115 2.869", "O -1.209 -1.868 0.305", "O -0.888 -1.462 2.854", "H 3.879 3.227 -0.699", "H 2.190 4.965 -0.601", "H 2.382 3.564 -2.577", "H -1.852 0.383 -3.276", "H 0.224 -0.556 -4.127", "H -0.104 1.844 -4.088", "H 3.381 -1.522 0.436", "H 3.568 0.572 1.639", "H 2.154 -1.196 2.504", "H -0.961 0.094 2.941", "H -3.721 -0.050 0.098", "H -1.650 1.045 0.038", "H -3.163 -0.068 -1.352", "H -0.930 1.343 1.857", "H -1.807 1.447 3.234", "H -1.938 -1.237 -0.034", "H -1.051 -1.758 1.301", "H -0.036 -1.790 3.192", "H -1.572 -1.907 3.384"], "saddle 5": ["F 2.084 2.622 -0.703", "Si 2.445 1.230 0.037", "F 2.357 1.007 1.647", "F 2.788 -0.057 -0.902", "O 0.689 0.805 -0.044", "Si -0.221 -0.080 1.038", "O 0.597 -1.405 1.450", "Si 1.736 -2.144 2.391", "O -1.564 -0.473 0.249", "Si -2.636 -1.610 -0.284", "O -0.578 0.826 2.318", "Si -0.166 2.039 3.362", "F 4.043 1.642 0.150", "O 1.265 -2.233 -1.845", "O -0.234 -0.969 -3.344", "O -2.874 2.086 -1.519", "O -0.484 1.361 -2.086", "H 1.790 -1.489 3.718", "H 1.343 -3.563 2.537", "H 3.052 -2.049 1.720", "H -2.128 -2.962 0.048", "H -2.777 -1.467 -1.751", "H -3.940 -1.376 0.375", "H 0.395 3.180 2.603", "H -1.404 2.454 4.060", "H 0.824 1.539 4.342", "H -0.055 2.093 -2.564", "H 0.124 1.111 -1.052", "H 0.801 -2.671 -1.111", "H 1.851 -1.571 -1.429", "H -1.100 -1.410 -3.431", "H -0.393 -0.071 -2.922", "H -3.029 1.976 -0.566", "H -3.542 1.525 -1.947", "H -1.448 1.652 -1.872", "H 0.388 -1.545 -2.671"], "intermediate 4": ["F 1.633 -2.837 3.009", "Si 1.238 -1.537 2.087", "F 1.427 -2.363 0.707", "F 2.421 -0.619 2.672", "O 0.772 -0.099 0.982", "Si 0.899 0.084 -0.692", "O -0.244 -0.826 -1.386", "Si -0.702 -2.388 -1.748", "O 0.593 1.626 -0.944", "Si 0.463 3.140 -1.586", "O 2.373 -0.334 -1.143", "Si 3.722 -1.284 -1.260", "F -0.224 -1.380 2.760", "O -2.610 1.373 0.794", "O -2.349 1.231 -1.745", "O -2.810 -1.058 1.509", "O -0.321 1.919 2.095", "H -1.755 -2.283 -2.780", "H -1.235 -3.034 -0.530", "H 0.467 -3.133 -2.265", "H 1.773 3.817 -1.454", "H -0.568 3.876 -0.824", "H 0.086 3.041 -3.013", "H 4.296 -1.473 0.091", "H 4.685 -0.577 -2.132", "H 3.355 -2.590 -1.851", "H -0.456 1.834 3.054", "H -1.770 1.703 1.219", "H -1.998 -1.282 1.999", "H -2.496 1.355 -0.231", "H -3.185 0.978 -2.168", "H -1.745 0.480 -1.891", "H -2.723 0.391 1.102", "H -3.540 -1.232 2.125", "H 0.381 0.719 1.475", "H 0.147 2.762 1.965"], "saddle 6": ["F 1.287 -2.820 0.324", "Si -0.284 -3.059 0.250", "F -0.981 -2.755 -1.141", "F -0.301 -4.665 0.219", "O -0.277 -0.799 0.310", "Si 0.972 0.119 -0.305", "O 0.425 1.629 -0.527", "Si 0.323 3.100 0.248", "O 1.349 -0.537 -1.718", "Si 2.294 -1.492 -2.681", "O 2.199 0.141 0.736", "Si 3.073 -0.585 1.941", "F -1.135 -2.809 1.564", "O -3.279 1.423 0.991", "O -1.575 1.470 -2.803", "O -1.272 0.272 2.491", "O -2.705 0.041 -1.017", "H 0.142 2.873 1.700", "H 1.564 3.865 -0.001", "H -0.846 3.805 -0.319", "H 1.655 -2.822 -2.800", "H 3.638 -1.624 -2.075", "H 2.386 -0.847 -4.009", "H 3.997 -1.577 1.348", "H 2.146 -1.247 2.887", "H 3.837 0.477 2.630", "H -0.665 -0.449 1.176", "H -3.130 2.373 0.862", "H -2.588 1.124 1.631", "H -2.980 0.664 -0.210", "H -0.770 1.754 -2.333", "H -2.042 2.290 -3.031", "H -1.554 -0.357 3.175", "H -0.643 0.869 2.931", "H -2.317 0.639 -1.767", "H -1.944 -0.483 -0.679"]}, "run_times": ["search by a learned potential (OrbMol-v2) plus a model of solvation (36 atoms): 726 s on 32 vCPUs (Intel Xeon).", "convergence of saddles, with the descents to their ends, by B3LYP-D4 in C-PCM water, in PySCF, 7 runs (36 atoms): 1,000 to 3,153 s each on 16 vCPUs (AMD EPYC, Intel Xeon).", "relaxation of the lowest candidates by B3LYP-D4 in C-PCM water, in PySCF, 6 runs (36 atoms): 1,185 to 1,411 s each on 16 vCPUs (AMD EPYC, Intel Xeon).", "vibrations by B3LYP-D4 in C-PCM water, in PySCF, 24 runs (36 atoms): 819 to 1,391 s each on 32 vCPUs (AMD EPYC, Intel Xeon).", "def2-TZVPD single points in PySCF, in four functionals in SMD water, and in ωB97M-V also in C-PCM and a vacuum, 13 runs (36 atoms): 612 to 1,149 s each on 16 vCPUs (AMD EPYC, Intel Xeon).", "search by a learned potential (OrbMol-v2) plus a model of solvation, 3 runs (15 to 21 atoms): 181 to 392 s each on 16 vCPUs (AMD EPYC).", "relaxation of the lowest candidates by B3LYP-D4 in C-PCM water, in PySCF, 2 runs (18 to 21 atoms): 395 to 678 s each on 8 vCPUs (AMD EPYC, Intel Xeon).", "vibrations by B3LYP-D4 in C-PCM water, in PySCF, 2 runs (18 to 21 atoms): 315 to 493 s each on 16 vCPUs (AMD EPYC).", "relaxation of the lowest candidates by B3LYP-D4 in C-PCM water, in PySCF, 3 runs (2 to 15 atoms): 12 to 165 s each on 4 vCPUs (AMD EPYC, Intel Xeon).", "vibrations by B3LYP-D4 in C-PCM water, in PySCF, 3 runs (2 to 15 atoms): 7 to 311 s each on 4 vCPUs (AMD EPYC).", "search by a learned potential (OrbMol-v2) plus a model of solvation, 2 runs (2 to 5 atoms): 11 to 22 s each on 4 vCPUs (AMD EPYC, Intel Xeon).", "def2-TZVPD single points in PySCF, in four functionals in SMD water, and in ωB97M-V also in C-PCM and a vacuum, 5 runs (2 to 21 atoms): 11 to 788 s each on 4 vCPUs (AMD EPYC, Intel Xeon)."]}